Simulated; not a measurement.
{"formula": "Tl5NbS4Cl2", "space_group": "Amm2", "property": "orbital make-up of the electronic states", "method": {"name": "r²SCAN+rVV10, with Löwdin's projections of the states", "program": "our DFT code", "known_error": "In our tests on 61 crystals, our DFT code and VASP agreed within 0.05 eV on a centre and 1 point on a share nine times in ten, but another choice of orbitals often changes a share by 10 to 60% of itself, and typically moves a centre by 0.1 eV, or by 0.3 for an early metal's d and 0.7 for a metal's p."}, "notes": ["Our DFT code projects the states on free atoms' orbitals, made orthogonal by Löwdin's method, and our own script averages over energy, so counts and shares are approximate.", "A shell's centre is the mean energy of the middle 80% of its filled states, over all its element's atoms, and its marks are the means around their 10% and 90% points. Its count includes its share of the bonds, so a formally empty shell has one too.", "Energies are from the valence-band top, and states are counted down to −17 eV. A shell may have gaps between its marks, so its centre is a mean and needn't be a level. Weight in a distant band can pull a mark far out, and the centre too.", "The shares of the highest filled and the lowest empty state are means over any states that are degenerate with them. Those within 0.3 eV can differ, since a flatter band nearby can outweigh that state.", "The rest of the states lies in shells that aren't named, such as most elements' outer s, or in no orbital, as between the atoms. Most metals' empty p shells aren't projected on, so their neighbours' counts and shares take in part of that weight.", "These states are calculated without spin–orbit coupling, which would split Tl 6p.", "The remaining notes are on the crystal's structure and ground state.", "The gap in r²SCAN+rVV10 is typically 20 to 30% too narrow, by our tests.", "With spin–orbit coupling a gap in r²SCAN+rVV10 is usually too narrow, so it needn't be nearer the real one than the gap without."], "values": {"filled_shells": {"Tl 6s": {"electrons_per_atom": 1.9, "centre_eV": -4.09, "lower_mark_eV": -5.6, "upper_mark_eV": -0.9}, "Tl 6p": {"electrons_per_atom": 0.9, "centre_eV": null, "lower_mark_eV": null, "upper_mark_eV": -1.3}, "Nb 4d": {"electrons_per_atom": 3.8, "centre_eV": null, "lower_mark_eV": null, "upper_mark_eV": -1.5}, "S 3p": {"electrons_per_atom": 4.5, "centre_eV": -2.08, "lower_mark_eV": -4.2, "upper_mark_eV": -0.8}, "Cl 3p": {"electrons_per_atom": 5.4, "centre_eV": -2.37, "lower_mark_eV": -4.0, "upper_mark_eV": -1.2}}, "shares_within_0.3_eV_of_the_valence_band_top_percent": {"S 3p": 45, "Tl 6s": 27, "Cl 3p": 19, "Nb 4d": 4, "Tl 6p": 3, "the rest": 2}, "shares_within_0.3_eV_of_the_conduction_band_bottom_percent": {"Nb 4d": 49, "Tl 6p": 30, "S 3p": 15, "Cl 3p": 1, "Tl 6s": 1, "the rest": 5}, "shares_of_the_highest_filled_state_percent": {"S 3p": 46, "Tl 6s": 27, "Cl 3p": 18, "Nb 4d": 5, "Tl 6p": 3, "the rest": 1}, "shares_of_the_lowest_empty_state_percent": {"Nb 4d": 54, "Tl 6p": 29, "S 3p": 11, "Cl 3p": 2, "the rest": 4}}, "structure": {"cell": {"a": 9.764, "b": 9.772, "c": 7.682}, "sites": [["Tl", "2a", 0, 0, 0], ["Tl", "8f", 0.2571, 0.1926, 0.4383], ["Nb", "2b", 0.5, 0, 0.8949], ["S", "4c", 0.3064, 0, 0.0615], ["S", "4e", 0.5, 0.1919, 0.7274], ["Cl", "4d", 0, 0.2121, 0.7103]], "relaxed_in": "r²SCAN+rVV10", "starting_structure": "a calculated one from the Alexandria database"}, "ground_state": {"method": "r²SCAN+rVV10", "program": "our DFT code", "energy_above_hull_meV_per_atom": 50, "magnetic_order": "none"}, "notes_on_the_results": {"notes": ["Part of Tl 6p lies far down, among the s bands, which pull its lower mark down to −13.0 eV, and can pull its centre too, which comes out at −4.38 eV, so neither is given as a value.", "Part of Nb 4d lies far down, among the s bands, which pull its lower mark down to −9.0 eV, and can pull its centre too, which comes out at −2.97 eV, so neither is given as a value."]}, "run_times": {"this_property": ["Our DFT code, r²SCAN+rVV10 single point with density of states (12 atoms, 48 k-points, 486-point k-mesh for the density of states): 38 s on 16 vCPUs (Intel Xeon)."]}}